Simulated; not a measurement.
{"formula": "CuC3N3H4Cl", "space_group": "P-1", "property": "relaxed structure and formation energy", "method": {"name": "r²SCAN+rVV10", "program": "dft", "known_error": "On molecular and organic crystals with hydrogen in our tests, none with a Hubbard U, it put 14 formation energies 0.1 eV per atom below their measured enthalpies, and made volumes 5% too small, on average. Its competing phases and elements may have used one too. Put on one zero, their energies agreed within 0.13 meV per atom in nine of ten, but about one magnetic run in fifty ended in another state."}, "notes": ["The hull is built from a list of measured and predicted phases of these elements, in the same method. Most of those were relaxed by a learned potential and then loosely by DFT, which in a few left the potential's cell as it was.", "In our tests the cohesive energies of 22 transition metals missed by 0.4 eV per atom on average, and a compound carries its elements' errors in proportion.", "The formation energy leaves out zero-point energy, which matters with so much hydrogen.", "An organic compound can lie far above the hull and still keep, since its bonds change only over high barriers.", "A label such as C1 counts that element's sites, in the structure's order.", "The formation energy is relative to fcc Cu, graphite, N₂ molecules, H₂ molecules and Cl₂ molecules.", "Our list of phases has no other structure of this formula, so none was compared.", "r²SCAN binds monovalent Cu in halides too weakly against divalent Cu and the metal, by 0.3 to 0.5 eV for each Cu atom in our tests against measurement. So it makes the real CuCl, CuBr and CuI unstable, and halides with less Cu too stable.", "r²SCAN+rVV10 puts Cu's and Ag's filled d levels too high, so such a compound's gap is typically 0.6 to 1.1 eV too narrow, and can close."], "values": {"formation_energy_eV_per_atom": -0.122, "energy_above_hull_meV_per_atom": 238, "cohesive_energy_eV_per_atom": 4.48, "band_gap_eV": 2.39, "gap_is_direct": false, "least_direct_gap_eV": 2.45, "density_g_per_cm3": 2.33, "volume_Å3_per_atom": 10.74, "magnetic_order": "none", "dimensions_of_bonding": 2, "is_polar": false, "nearest_neighbours_Å": {"C–H": 1.08, "C–N": 1.31, "Cu–N": 1.96, "Cu–Cl": 2.36}, "neighbours": {"Cu": "2 N at 1.96 and 1.98 Å (115° apart) and 2 Cl at 2.36 and 2.38 Å [CuN₂Cl₂ tetrahedron, angles 98 to 122°]", "C1 and C2": "1 H at 1.08 Å and 2 N at 1.31 to 1.36 Å (N–C–N 110°)", "C3": "2 H at 1.09 Å (109° apart), 1 N at 1.45 Å and 1 C at 1.52 Å (N–C–C 110°)", "N1 and N2": "1 C at 1.31 to 1.32 Å, 1 N at 1.39 Å (C–N–N 107°) and 1 Cu at 1.96 to 1.98 Å", "N3": "3 C (1 at 1.35, 1 at 1.36 and 1 at 1.45 Å)", "H1, H2, H3 and H4": "1 C at 1.08 to 1.09 Å", "Cl": "2 Cu at 2.36 and 2.38 Å (82° apart)"}, "shortest_distances_of_other_pairs_Å": {"Cu–Cu": 3.11}, "lowest_mixture_of_other_formulas": [{"formula": "NH4Cl", "space_group": "P-43m", "share_of_atoms": 0.5, "formation_energy_eV_per_atom": -0.706, "structure_is_from": "the Materials Project"}, {"formula": "C", "share_of_atoms": 0.25}, {"formula": "N2", "space_group": "P4_2/mnm", "share_of_atoms": 0.167, "formation_energy_eV_per_atom": -0.047, "structure_is_from": "the Materials Project"}, {"formula": "Cu", "share_of_atoms": 0.083}], "energy_above_that_mixture_meV_per_atom": 238}, "measured": ["Measured at 203 K: a = 6.400 Å, b = 6.578 Å, c = 7.024 Å, α = 81.55°, β = 69.13° and γ = 86.39° (Habib et al., Inorganic Chemistry, 2009; COD 4301602). The relaxed volume is 5.7% smaller. In the measured cell, the relaxed fractional coordinates put every atom but H within 0.18 Å of its measured place, and every H within 0.27 Å. A measured place of H is often rough, above all where it was found with X-rays, which hardly see H and put it too near the atom that it is bonded to.", "Measured: volume 11.39 Å³/atom (203 K, diffraction)."], "structure": {"cell": {"a": 6.503, "b": 6.576, "c": 6.653, "alpha": 81.19, "beta": 66.52, "gamma": 87.49}, "sites": [["Cu", "2i", 0.0062, 0.2683, 0.4738], ["C", "2i", 0.2579, 0.8032, 0.7881], ["C", "2i", 0.3009, 0.1343, 0.7116], ["C", "2i", 0.456, 0.0472, 0.1063], ["N", "2i", 0.1222, 0.8714, 0.6906], ["N", "2i", 0.1487, 0.0843, 0.6436], ["N", "2i", 0.3739, 0.9626, 0.8023], ["H", "2i", 0.28, 0.6453, 0.8477], ["H", "2i", 0.3065, 0.9628, 0.2288], ["H", "2i", 0.3665, 0.2874, 0.6928], ["H", "2i", 0.4163, 0.2088, 0.077], ["Cl", "2i", 0.2804, 0.533, 0.2952]], "relaxed_in": "r²SCAN+rVV10", "before_relaxation": {"source": "a measured one from the Crystallography Open Database", "space_group": "P-1", "cell": {"a": 6.4, "b": 6.578, "c": 7.024, "alpha": 81.55, "beta": 69.13, "gamma": 86.39}, "sites": [["Cu", "2i", 0.0132, 0.2774, 0.4645], ["C", "2i", 0.2654, 0.8052, 0.785], ["C", "2i", 0.3198, 0.13, 0.6986], ["C", "2i", 0.4519, 0.049, 0.0978], ["N", "2i", 0.1405, 0.872, 0.6772], ["N", "2i", 0.1737, 0.0824, 0.6222], ["N", "2i", 0.383, 0.9624, 0.8004], ["H", "2i", 0.273, 0.6682, 0.8435], ["H", "2i", 0.3157, 0.9774, 0.1898], ["H", "2i", 0.3735, 0.2632, 0.6844], ["H", "2i", 0.4125, 0.1931, 0.0652], ["Cl", "2i", 0.2679, 0.5392, 0.2815]]}}, "notes_on_the_results": {"notes": ["DFT reaches this structure both by itself and after a learned potential has taken the relaxation's first steps. No distortion of lower symmetry was looked for, except any that an order of spins or orbitals brings, so the crystal may be unstable against one.", "Its volume ends 6% smaller than in the measured structure from which it began. The calculation leaves out thermal and zero-point expansion.", "Through its 2 N and 2 Cl, Cu shares an edge with 1 Cu. That count leaves out C.", "The strongest bonds, judged by their lengths, form layers, and the shortest contact between those is Cu–H at 2.55 Å. Between atoms other than H it is C–N at 3.37 Å.", "No moments survive from a start with parallel spins.", "The band gap is indirect, from the zone-boundary point k = (0, 0.5, 0) to the zone-boundary point k = (0.5, 0, 0.5). The least direct gap lies at the zone-boundary point k = (0.5, 0, 0.5). Here k is in the reciprocal axes of the conventional cell."]}, "run_times": {"relaxation_and_ground_state": ["The learned potential PET-MAD, first guess at the structure, which DFT may not use (24 atoms): 14 s on 4 vCPUs (AMD EPYC).", "r²SCAN+rVV10 single point, 2 runs (24 atoms, 36 k-points, spin-polarised): 8 to 10 s each on 16 vCPUs (AMD EPYC).", "r²SCAN+rVV10 relaxation, 5 runs (24 atoms): from 12 s (48 k-points, 2 steps) to 23 s (36 k-points, 16 steps) on 16 vCPUs (AMD EPYC), summing to 78 s.", "r²SCAN+rVV10 single point with band energies, 2 runs (24 atoms, 48 k-points): 10 s (bands at 30 k-points) and 24 s (bands at 156 k-points) on 16 vCPUs (AMD EPYC).", "Together these used 36 vCPU-minutes."]}}